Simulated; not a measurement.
{"formula": "LiBNH5", "space_group": "Pbca", "property": "relaxed structure and formation energy", "method": {"name": "r²SCAN+rVV10", "program": "dft", "known_error": "On layered crystals in our tests, it missed measured formation enthalpies by 0.08 eV per atom and volumes by 1.9% on average. Its competing phases and elements may have used one too. Put on one zero, their energies agreed within 0.13 meV per atom in nine of ten, but about one magnetic run in fifty ended in another state."}, "notes": ["A learned potential took the relaxation's first steps, and DFT finished it. No distortion of lower symmetry was looked for, except any that an order of spins or orbitals brings, so the crystal may be unstable against one.", "The hull is built from a list of measured and predicted phases of these elements, in the same method. Most of those were relaxed by a learned potential and then loosely by DFT, which in a few left the potential's cell as it was.", "The formation energy leaves out zero-point energy, which matters with so much hydrogen, and in our tests those of compounds rich in N–H bonds lay 0.06 to 0.19 eV per atom below their measured enthalpies.", "A label such as H1 counts that element's sites, in the structure's order.", "The formation energy is relative to bcc Li, α-rhombohedral B, N₂ molecules and H₂ molecules.", "Our list of phases has no other structure of this formula, so none was compared.", "The gap in r²SCAN+rVV10 is typically 20 to 30% too narrow, by our tests."], "structure": {"cell": {"a": 5.075, "b": 6.856, "c": 13.385}, "sites": [["Li", "8c", 0.0732, 0.0516, 0.1745], ["B", "8c", 0.0441, 0.5986, 0.8503], ["N", "8c", 0.2056, 0.0667, 0.913], ["H", "8c", 0.0412, 0.561, 0.1778], ["H", "8c", 0.0977, 0.6927, 0.7749], ["H", "8c", 0.1295, 0.1962, 0.936], ["H", "8c", 0.141, 0.1832, 0.6072], ["H", "8c", 0.2576, 0.0079, 0.4771]], "relaxed_in": "r²SCAN+rVV10", "before_relaxation": {"source": "a calculated one from the Materials Project", "space_group": "Pbca", "cell": {"a": 5.194, "b": 7.139, "c": 14.033}, "sites": [["Li", "8c", 0.0642, 0.0487, 0.1773], ["B", "8c", 0.0332, 0.5949, 0.8461], ["N", "8c", 0.218, 0.0632, 0.9052], ["H", "8c", 0.053, 0.5589, 0.1803], ["H", "8c", 0.0846, 0.6856, 0.7737], ["H", "8c", 0.1411, 0.1884, 0.9256], ["H", "8c", 0.1453, 0.1775, 0.612], ["H", "8c", 0.2476, 0.0064, 0.4677]]}}, "values": {"formation_energy_eV_per_atom": -0.45, "energy_above_hull_meV_per_atom": 35, "cohesive_energy_eV_per_atom": 3.5, "band_gap_eV": 4.67, "gap_is_direct": false, "least_direct_gap_eV": 5.09, "density_g_per_cm3": 1.05, "volume_Å3_per_atom": 7.28, "magnetic_order": "none", "dimensions_of_bonding": 2, "is_polar": false, "nearest_neighbours_Å": {"N–H": 1.02, "B–H": 1.23, "Li–H": 1.96}, "neighbours": {"Li": "6 H at 1.96 to 2.35 Å and 1 N at 2.01 Å", "B": "3 H (1 at 1.23 and 2 at 1.24 Å) and 1 N at 1.54 Å", "N": "2 H at 1.02 Å (105° apart), 1 B at 1.54 Å and 1 Li at 2.01 Å", "H1 and H2": "1 B at 1.23 to 1.24 Å and 2 Li at 1.96 to 2.15 Å", "H3 and H5": "1 N at 1.02 Å, facing 1 N at 2.69 to 2.74 Å (N–H···N 112 to 132°)", "H4": "1 B at 1.24 Å and 2 Li at 2.06 and 2.35 Å"}, "shortest_distances_of_other_pairs_Å": {"Li–B": 2.49, "Li–Li": 3.24}, "lowest_mixture_of_other_formulas": [{"formula": "Li(NH3)BH4", "space_group": "Pnma", "share_of_atoms": 0.833, "formation_energy_eV_per_atom": -0.394, "structure_is_from": "the Materials Project"}, {"formula": "BN", "space_group": "P6_3/mmc", "share_of_atoms": 0.083, "formation_energy_eV_per_atom": -1.409, "structure_is_from": "the Materials Project"}, {"formula": "LiH", "space_group": "Fm-3m", "share_of_atoms": 0.083, "formation_energy_eV_per_atom": -0.48, "structure_is_from": "the Materials Project"}], "energy_above_that_mixture_meV_per_atom": 35}, "notes_on_the_results": {"notes": ["The strongest bonds, judged by their lengths, form layers, and the shortest contact between those is H–H at 2.20 Å. Between atoms other than H it is N–N at 3.26 Å.", "The relaxed crystal is itself among the listed phases, one from the Materials Project, and the Materials Project or the COD lists a sample in its space group.", "No moments survive from a start with parallel spins.", "The band gap is indirect, from a point near k = (0.45, 0.06, 0) to Γ. The least direct gap lies at Γ. Here k is in the reciprocal axes of the conventional cell."]}, "run_times": {"relaxation_and_ground_state": ["The learned potential PET-MAD, first guess at the structure, which DFT may not use (64 atoms): 14 s on 4 vCPUs (Intel Xeon).", "r²SCAN+rVV10 single point (64 atoms, 24 k-points, spin-polarised): 11 s on 16 vCPUs (AMD EPYC).", "r²SCAN+rVV10 relaxation, 2 runs (64 atoms): 20 s (24 k-points, 11 steps) and 20 s (80 k-points, 2 steps) on 16 vCPUs (AMD EPYC).", "r²SCAN+rVV10 single point with band energies, 2 runs (64 atoms, 24 k-points): 10 s (bands at 30 k-points) and 17 s (bands at 69 k-points) on 16 vCPUs (AMD EPYC).", "Together these used 22 vCPU-minutes."]}}